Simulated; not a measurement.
{"formula": "BaF2", "space_group": "Fm-3m", "property": "relaxed structure and ground state", "method": {"name": "r²SCAN", "program": "VASP 6.6.1", "in_general": "The crystal is relaxed with density functional theory in VASP, a plane-wave PAW code, using r²SCAN, a meta-GGA functional, with spin. DFT starts from a learned potential's guess (PET-MAD or PET-OMat) where that lies near the starting structure, and from the starting structure too where the guess goes far. A few collinear magnetic orders are tried wherever a moment survives, and the relaxation keeps the starting symmetry unless such an order lowers it. All this is at 0 K, for perfectly ordered crystals, without zero-point energy, spin–orbit coupling, a Hubbard U or long-range dispersion forces. VASP gives the energies, forces and stresses, and our own optimiser moves the atoms and the cell, with the stress corrected for the finite cutoff."}, "values": {"volume_Å3_per_atom": 19.81, "density_g_per_cm3": 4.9, "formation_energy_eV_per_atom": -4.194, "cohesive_energy_eV_per_atom": 5.43, "band_gap_eV": 7.4, "least_direct_gap_eV": 7.51, "magnetic_order": "none"}, "structure": {"cell": {"a": 6.195}, "sites": [["Ba", "4a", 0, 0, 0], ["F", "8c", 0.25, 0.25, 0.25]], "relaxed_in": "r²SCAN", "starting_structure": "a measured one from the Crystallography Open Database", "before_relaxation": {"space_group": "Fm-3m", "cell": {"a": 6.2}, "sites": [["Ba", "4a", 0, 0, 0], ["F", "8c", 0.25, 0.25, 0.25]]}}, "measured": ["Measured at an unlisted temperature: a = 6.200 Å (Wyckoff, Crystal Structures, volume 1, 1963; COD 9009004). The relaxed volume is 0.2% smaller."], "notes_on_the_results": {"notes": ["Relaxed BaF₂: space group Fm-3m, 3 atoms in the primitive cell, 19.81 Å³ per atom, 4.90 g/cm³", "Neighbours: Ba has 8 F at 2.68 Å [BaF₈ cube]. F has 4 Ba at 2.68 Å.", "Formation energy: −4.194 eV per atom, from bcc Ba (space group Im-3m) and F₂ molecules.", "Cohesive energy: 5.43 eV per atom, from free atoms. The elements' own are Ba 2.03, F 0.84.", "Magnetism: no moments survive from a start with parallel spins.", "Band gap (r²SCAN): 7.40 eV, indirect, from a point near k = (0.46, 0.46, 0) to Γ. The least direct gap is 7.51 eV, at Γ. Here k is in the reciprocal axes of the conventional cell."]}, "run_times": {"this_calculation": ["VASP, r²SCAN single point, 2 runs (3 atoms): 28 s (7×7×7 k-mesh) and 33 s (5×5×5 k-mesh, spin-polarised, light settings) on 4 vCPUs (AMD EPYC).", "The learned potential PET-OMat, finite-difference Hessian to precondition DFT's relaxation (3 atoms): 10 s on 4 vCPUs (AMD EPYC).", "VASP, r²SCAN relaxation (3 atoms, 5×5×5 k-mesh, 3 steps): 56 s on 4 vCPUs (AMD EPYC).", "VASP, r²SCAN single point with band energies (3 atoms, 6×6×6 k-mesh, bands at 57 k-points): 46 s on 4 vCPUs (Intel Xeon).", "Together these used 12 vCPU-minutes."]}}